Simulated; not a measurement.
{"formula": "Na2Cu2TeO6", "space_group": "C2/m", "property": "infrared spectrum", "method": {"name": "r²SCAN, from the harmonic vibrations at Γ and the Born charges, with those charges from Berry phases, and with the electronic permittivity in HSE06", "program": "dft", "known_error": "In our tests of r²SCAN on 200 measured infrared and Raman lines of 41 crystals, half of the frequencies were within 1.6% and nine in ten within 7%, soft ones worst, but no intensity was compared with a measurement; none of those tests was on a magnet."}, "notes": ["In our tests HSE06's electronic permittivity was 5% below the measured one in MnO, and 7 to 25% below PBEsol+U's in four oxides.", "By symmetry, the optical modes are 7Ag + 8Bg, seen in Raman spectra alone; and 6Au + 9Bu, seen in infrared spectra alone.", "Only a few kinds of bond are examined in naming a mode's motion, so it may also stretch others.", "The magnetic order has less symmetry than the atoms, and the modes are averaged over its domains, so any splitting that it causes is left out.", "The lines are at their harmonic, transverse frequencies. Stability away from Γ wasn't calculated. Intensities are areas, averaged over directions and for a mole of the formula as it's written. A relative one has the largest as 100, and is null where symmetry forbids the line. Brackets give the direction of the field that is absorbed. Only the main shares of the kinetic energy are given.", "The values leave out spin–orbit coupling.", "The remaining notes are on the crystal's structure and ground state.", "r²SCAN can choose the wrong magnetic order, or give one to a crystal that really has none."], "caution": "The crystal's structure or ground state is in some doubt; see the notes after the results.", "structure": {"cell": {"a": 5.77, "b": 8.647, "c": 5.942, "beta": 114.51}, "sites": [["Na", "4g", 0, 0.1851, 0], ["Cu", "4h", 0, 0.3355, 0.5], ["Te", "2c", 0, 0, 0.5], ["O", "4i", 0.2438, 0, 0.34], ["O", "8j", 0.1895, 0.164, 0.7156]], "relaxed_in": "r²SCAN", "starting_structure": "a measured one from the Crystallography Open Database"}, "values": {"infrared_active_lines": 15, "strongest_line_cm-1": 428, "its_intensity_km_per_mol": 1473, "total_intensity_km_per_mol": 4846, "highest_polar_longitudinal_frequency_cm-1": 731, "lines": [{"frequency_cm-1": 98, "symmetry": "Bg", "relative_intensity": null, "raman_active": true, "kinetic_energy": "Cu 90%"}, {"frequency_cm-1": 122, "symmetry": "Bu (⊥ b)", "relative_intensity": 7, "raman_active": false, "kinetic_energy": "Cu 56%, Te 18%"}, {"frequency_cm-1": 149, "symmetry": "Bg", "relative_intensity": null, "raman_active": true, "kinetic_energy": "Cu 67%, O 24%"}, {"frequency_cm-1": 157, "symmetry": "Au (∥ b)", "relative_intensity": 3, "raman_active": false, "kinetic_energy": "Na 87%"}, {"frequency_cm-1": 187, "symmetry": "Ag", "relative_intensity": null, "raman_active": true, "kinetic_energy": "Na 98%"}, {"frequency_cm-1": 188, "symmetry": "Bu (⊥ b)", "relative_intensity": 0, "raman_active": false, "kinetic_energy": "Na 64%, Te 17%, Cu 16%"}, {"frequency_cm-1": 225, "symmetry": "Bg", "relative_intensity": null, "raman_active": true, "kinetic_energy": "Na 71%, O 20%"}, {"frequency_cm-1": 232, "symmetry": "Bu (⊥ b)", "relative_intensity": 15, "raman_active": false, "kinetic_energy": "Cu 44%, Te 34%, O 17%"}, {"frequency_cm-1": 234, "symmetry": "Ag", "relative_intensity": null, "raman_active": true, "kinetic_energy": "O 75%, Cu 24%"}, {"frequency_cm-1": 236, "symmetry": "Bg", "relative_intensity": null, "raman_active": true, "kinetic_energy": "Na 90%"}, {"frequency_cm-1": 264, "symmetry": "Bu (⊥ b)", "relative_intensity": 16, "raman_active": false, "kinetic_energy": "Na 86%"}, {"frequency_cm-1": 283, "symmetry": "Bg", "relative_intensity": null, "raman_active": true, "kinetic_energy": "O 73%, Na 26%"}, {"frequency_cm-1": 288, "symmetry": "Ag", "relative_intensity": null, "raman_active": true, "kinetic_energy": "Cu 66%, O 33%"}, {"frequency_cm-1": 293, "symmetry": "Au (∥ b)", "relative_intensity": 2, "raman_active": false, "kinetic_energy": "O 90%"}, {"frequency_cm-1": 307, "symmetry": "Bu (⊥ b)", "relative_intensity": 58, "raman_active": false, "kinetic_energy": "O 70%, Te 24%"}, {"frequency_cm-1": 319, "symmetry": "Au (∥ b)", "relative_intensity": 3, "raman_active": false, "kinetic_energy": "Cu 44%, Te 39%, O 15%"}, {"frequency_cm-1": 367, "symmetry": "Bg", "relative_intensity": null, "raman_active": true, "kinetic_energy": "O 76%, Cu 23%", "motion": "stretches Cu–O"}, {"frequency_cm-1": 371, "symmetry": "Bu (⊥ b)", "relative_intensity": 12, "raman_active": false, "kinetic_energy": "O 87%"}, {"frequency_cm-1": 428, "symmetry": "Au (∥ b)", "relative_intensity": 100, "raman_active": false, "kinetic_energy": "O 79%", "motion": "stretches Cu–O"}, {"frequency_cm-1": 453, "symmetry": "Ag", "relative_intensity": null, "raman_active": true, "kinetic_energy": "O 97%"}, {"frequency_cm-1": 484, "symmetry": "Au (∥ b)", "relative_intensity": 13, "raman_active": false, "kinetic_energy": "O 98%", "motion": "stretches Cu–O"}, {"frequency_cm-1": 485, "symmetry": "Bg", "relative_intensity": null, "raman_active": true, "kinetic_energy": "O 95%", "motion": "stretches Cu–O"}, {"frequency_cm-1": 489, "symmetry": "Bu (⊥ b)", "relative_intensity": 14, "raman_active": false, "kinetic_energy": "O 78%", "motion": "stretches Cu–O"}, {"frequency_cm-1": 495, "symmetry": "Ag", "relative_intensity": null, "raman_active": true, "kinetic_energy": "O 93%", "motion": "stretches Cu–O"}, {"frequency_cm-1": 507, "symmetry": "Bu (⊥ b)", "relative_intensity": 35, "raman_active": false, "kinetic_energy": "O 94%", "motion": "stretches Te–O"}, {"frequency_cm-1": 543, "symmetry": "Ag", "relative_intensity": null, "raman_active": true, "kinetic_energy": "O 100%", "motion": "stretches Cu–O and Te–O"}, {"frequency_cm-1": 615, "symmetry": "Bg", "relative_intensity": null, "raman_active": true, "kinetic_energy": "O 99%", "motion": "stretches Te–O"}, {"frequency_cm-1": 638, "symmetry": "Bu (⊥ b)", "relative_intensity": 24, "raman_active": false, "kinetic_energy": "O 86%", "motion": "stretches Te–O"}, {"frequency_cm-1": 684, "symmetry": "Au (∥ b)", "relative_intensity": 25, "raman_active": false, "kinetic_energy": "O 91%", "motion": "stretches Te–O"}, {"frequency_cm-1": 687, "symmetry": "Ag", "relative_intensity": null, "raman_active": true, "kinetic_energy": "O 100%", "motion": "stretches Te–O"}]}, "ground_state": {"method": "r²SCAN", "program": "dft", "energy_above_hull_meV_per_atom": 0, "magnetic_order": "antiferromagnetic"}, "notes_on_the_results": {"notes": ["The Born charges, as means over directions and each element's atoms, are 1.13 for Na, 1.79 for Cu, 4.61 for Te and −1.74 for O. A line's dipole needn't follow from the mean Born charges, since their principal values run from 0.94 to 1.49 for Na, from 0.80 to 2.57 for Cu, from 2.34 to 5.86 for Te and from −2.54 to −0.98 for O.", "The remaining notes are on the crystal's structure and ground state.", "Without a U, the gap in r²SCAN of a compound with moments on an open d shell can be several times too narrow."]}, "run_times": {"this_property": ["r²SCAN finite-difference Γ-point phonons with their ground state (22 atoms, 64 k-points, spin-polarised): 7.0 min on 16 vCPUs (AMD EPYC).", "r²SCAN single point with Berry-phase polarisation, 34 runs (22 atoms, 120 k-points, spin-polarised): 19 to 74 s each on 16 vCPUs (AMD EPYC), summing to 25 min.", "HSE06 single point (22 atoms, 18 k-points, spin-polarised): 34 s on 16 vCPUs (AMD EPYC).", "HSE06 DFPT permittivity and Born charges with their ground state (22 atoms, 18 k-points, further k-points of its own for the field's response, spin-polarised): 4.0 min on 32 vCPUs (AMD EPYC).", "Together these used 11 vCPU-hours."]}}